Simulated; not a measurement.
{"formula": "Na3CrNp2S6", "space_group": "C2/m", "property": "magnetic ground state among collinear orders", "method": {"name": "r²SCAN", "program": "dft", "known_error": "On compounds of Ce, Yb and the actinides in our tests, it told rightly whether a magnet has a net moment or is an antiferromagnet in 29 of 41, and gave moments to 30 of 43 that have no magnetic order."}, "notes": ["The moments are spins alone, and a site's is that within a sphere whose radius is about 0.4 of its atom's shortest bond.", "A label such as S1 counts that element's sites, in the structure's order.", "The values with spin–orbit coupling rest on a further run, with no atom moved and the spins started along c. All the others leave it out. A small change in an actinide's spin doesn't show that the coupling matters little.", "A partly filled 5f shell has several states in r²SCAN, and a calculation can end in one that is up to 0.1 eV per atom above the lowest, with another gap and another ranking of the magnetic orders.", "The moments on neptunium are the spins alone, without the orbital moment, which opposes the spin and is usually as large or larger. The real moments on neptunium, and their order, may be quite different, or they may vanish.", "r²SCAN puts the filled 5f levels of neptunium too high and the empty ones too low, so the real gap may be much wider than r²SCAN's.", "The ground state's two gaps alone don't show whether spin–orbit coupling has inverted the bands.", "With spin–orbit coupling a gap in r²SCAN is usually too narrow, unless the bands are inverted, so it needn't be nearer the real one than the gap without."], "caution": "Some of these results are doubtful; see the notes after them.", "values": {"magnetic_order": "ferromagnetic", "kind_of_order_is_decided_in_this_method": false, "net_moment_μB_per_formula_unit": 11.0, "magnetisation_T": 0.48, "site_moments_μB": {"Cr": 3.06, "Np": 3.58, "S1": -0.05, "S2": -0.06}, "with_spin_orbit": {"sizes_of_spin_moments_μB": {"Cr": 3.1, "Np": 3.42}, "net_spin_moment_μB_per_formula_unit": 10.75}, "without_it_on_the_same_k_points": {"sizes_of_spin_moments_μB": {"Cr": 3.06, "Np": 3.58}, "net_spin_moment_μB_per_formula_unit": 11.0}, "list_of_orders_from_another_structure_or_filling": [{"order": "spins opposed in half of the Np–Np pairs at 3.90 Å, 1/3 of the Cr–Np pairs at 3.93 Å and all of the Cr–Cr pairs at 6.96 Å", "energy_meV_per_magnetic_atom": -30}, {"order": "spins opposed in half of the Np–Np pairs at 3.90 Å, 2/3 of the Cr–Np pairs at 3.93 Å and all of the Cr–Cr pairs at 6.96 Å", "energy_meV_per_magnetic_atom": -21}, {"order": "parallel spins", "energy_meV_per_magnetic_atom": 0}, {"order": "spins opposed in all of the Np–Np pairs at 3.90 Å, 2/3 of the Cr–Np pairs at 3.93 Å and none of the Cr–Cr pairs at 6.96 Å", "energy_meV_per_magnetic_atom": 14.5}, {"order": "Cr opposed to Np (spins opposed in none of the Np–Np pairs at 3.90 Å, all of the Cr–Np pairs at 3.93 Å and none of the Cr–Cr pairs at 6.96 Å)", "energy_meV_per_magnetic_atom": 42}]}, "structure": {"cell": {"a": 6.865, "b": 11.73, "c": 6.982, "beta": 108.8}, "sites": [["Na", "2a", 0, 0, 0], ["Na", "4g", 0, 0.3368, 0], ["Cr", "2d", 0, 0.5, 0.5], ["Np", "4h", 0, 0.1701, 0.5], ["S", "4i", 0.2704, 0, 0.716], ["S", "8j", 0.2297, 0.3472, 0.7249]], "relaxed_in": "r²SCAN", "starting_structure": "a calculated one from the Alexandria database"}, "ground_state": {"method": "r²SCAN", "program": "dft", "energy_above_hull_meV_per_atom": 55}, "notes_on_the_results": {"notes": ["By their coarse meshes of k-points, the list's energies can be several meV off.", "The magnetic order is undecided, since an order that lay near or below parallel spins in rougher runs has no final run on this structure. The values are for the lowest that has one.", "This is the lowest state found from 13 collinear starts. The list's distances and energies, per Cr or Np atom, are from rougher runs with fewer k-points, on the structure to which parallel spins first relaxed. With the two compared states relaxed and with the full k-points, the best other state lies 10.4 meV per Cr or Np atom higher. The list leaves out further states, from +0.9 up.", "Parallel spins gain 83 meV per Cr or Np atom in another structure, to which an opposed order led. Much of that gain may come from another filling of the f orbitals, and not from the atoms' moves.", "Another order, which lay 21 meV per Cr or Np atom below parallel spins in the rougher runs, has no final run on this state's structure. So their lead may be smaller.", "The list is from before parallel spins gained 83 meV per Cr or Np atom, so its differences hold much of that gain, and aren't couplings of the spins."]}}